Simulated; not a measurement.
{"formula": "Ca2NiPdZn", "space_group": "Imm2", "property": "optical response and colour of a metal", "method": {"name": "r²SCAN", "program": "dft", "known_error": "In our tests on 21 metals, its reflectance near 633 nm missed the measured one by 4 percentage points in the median, but by 19 to 28 in copper, TiN and AuAl₂, and in an earlier test by 38 in VN."}, "notes": ["The spectrum is that of independent particles, without local fields or spin–orbit coupling. The free electrons' damping isn't calculated, but taken as 0.1 eV. The transitions between bands are smeared by 0.1 eV, and their lifetimes, which would smooth peaks and dips, are left out.", "A reflectance is a flat surface's at normal incidence, and the colour is that of its mirror reflection in daylight. They and ε are means over polarisations. The film is free-standing and has that mean ε, and the sunlight is AM1.5G. The sphere is far smaller than the wavelength, and a value for a range is a mean over photon energy.", "The lowest plasmon is taken as the first energy at which ε₁ rises through zero with an ε₂ under 2, or under 5 if that zero is sharp. The strongest peak of energy loss can lie far higher."], "values": {"unscreened_plasma_energy_of_free_electrons_eV": 4.89, "least_unscreened_plasma_energy_over_polarisations_eV": 4.21, "polarisation_of_plasmon_and_onset": "along a", "lowest_plasmon_eV": 7.55, "interband_onset_eV": null, "reflectance_percent": {"450 nm": 50, "550 nm": 53, "633 nm": 56, "650 nm": 57}, "permittivity_at_633_nm": {"ε1": -5.6, "ε2": 12}, "interband_ε2": {"0.5 eV": 38, "0.75 eV": 32, "1 eV": 20, "1.25 eV": 21, "1.5 eV": 16, "2 eV": 11, "3 eV": 8.2, "5 eV": 3.6}, "plasmonic_quality_−ε1/ε2_at_633_nm": 0.46, "colour_CIELAB": {"L*": 78, "a*": 1, "b*": 2, "C*": 2}, "sunlight_absorbed_by_an_opaque_piece_percent": 39, "daylight_through_a_10_nm_film_percent": 36, "width_of_hyperbolic_range_eV": 0.0, "absorption_of_a_small_sphere_in_water_um2_per_um3": {"400 to 700 nm": 23, "700 to 1350 nm": 7.4}, "mean_interband_ε2_from_800_to_2500_nm": 25}, "structure": {"cell": {"a": 4.176, "b": 8.743, "c": 5.499}, "sites": [["Ca", "4d", 0, 0.3015, 0], ["Ni", "2a", 0, 0, 0.2478], ["Pd", "2a", 0, 0, 0.7339], ["Zn", "2b", 0, 0.5, 0.5161]], "relaxed_in": "r²SCAN", "starting_structure": "a calculated one from the Open Quantum Materials Database"}, "ground_state": {"method": "r²SCAN", "program": "dft", "energy_above_hull_meV_per_atom": 6, "magnetic_order": "none"}, "notes_on_the_results": {"notes": ["The free electrons' plasma energy is 4.89 eV (5.8 along a, 4.2 along b and 4.6 along c). The plasmon is given for light polarised along a, where the crystal conducts best. With the transitions between bands, the lowest plasmon lies at 7.55 eV, where that polarisation's ε₁ rises through zero and ε₂, with the free electrons' part, is 1.8. By axis, the lowest plasmons are: 7.55 eV along a, none under 8 eV (a zero at 2.07 eV is too damped) along b and 6.92 eV along c.", "For light polarised along a, the ε₂ of the transitions between bands is already over 1 at 0.3 eV, the lowest energy that is looked at, so no onset is given. A clear window, in which it stays under 1 just above the plasmon, is looked for only where the plasmon lies under 5 eV.", "At 633 nm, by axis, ε is −12 + 12i along a, −1.1 + 8.3i along b and −3.9 + 16i along c. Depending on the polarisation, it reflects 70% along a, 42% along b and 55% along c, a contrast of 28 points.", "The absorption of a small sphere of it in water has no strong, clear peak between 0.5 and 5 eV, but rises to 114 μm² per μm³ by 5 eV. The sphere's plasmon needs ε₁ near −3.5 and a small ε₂.", "From 2.08 eV to 3.64 eV, ε₁ is negative for one polarisation and positive for another, and that is the widest of several such stretches. But to count as hyperbolic it has to be larger in size than ε₂ in both, and no such range is 0.05 eV wide. Within that stretch it comes nearest at 2.80 eV, where ε is −4.4 + 6.1i along a, 4.7 + 7.8i along b and −8.1 + 9.9i along c."]}, "run_times": {"this_property": ["r²SCAN single point with independent-particle optics (5 atoms, 648 k-points, 50 empty bands, k·p interpolation between the k-points): 17 min on 4 vCPUs (AMD EPYC)."]}}